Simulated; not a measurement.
{"step": "Al(CH3)3* → Al(CH3)2* + CH3*", "covered_by": "acac*, 3 in the cell, or 1.7 a nm²", "abbreviations": {"acac": "acetylacetonate, C5H7O2"}, "face": "Rh(211)", "about": "Part of a network of reactions for the thermal atomic layer deposition of Rh on itself. The slab was cut from the crystal at rev-vdW-DF2's lattice (a = 3.811 Å), and is 8.4 Å thick, with its lowest 50% of atoms held. It has (111) terraces three atoms wide, between (100) steps. In rev-vdW-DF2's tests of this slab with Cl, CO and an adatom, a finer k-mesh than the energies' moved an energy of adsorption by up to 0.02 eV (1.3%), a wider cell (where the site was the same) by 0.006 eV (0.4%), and more held layers by 0.03 eV (1.7%), where the percentages are of those energies' mean size. The clean slab has no moment in rev-vdW-DF2, but r²SCAN+rVV10 has a magnetic state that is 2 meV an atom lower, which isn't used.", "method": "Plane-wave PAW DFT in our DFT code. rev-vdW-DF2 made the structures and vibrations, from starts that learned potentials proposed, and r²SCAN+rVV10, optB88-vdW and RPBE are single points on those structures. optB88-vdW is close kin to rev-vdW-DF2, so their agreement shows little. RPBE has no dispersion, so it binds large fragments too weakly, to the slab and to each other. A star marks what is adsorbed. Energies are electronic, with no zero-point energy unless they say so. PET-MAD ran with D3 dispersion. The slab is Rh120, with its lowest 60 atoms held, in a cell of 1.78 nm² by 25 Å, with a dipole correction. Its k-mesh is 2×2 shifted for structures and 2×2 shifted for energies, which are extrapolated from a Gaussian smearing of 0.2 eV. Each energy had a search for lower electronic states. rev-vdW-DF2's also tested for a magnet, and the other methods have spin only where it found one. In a bond or a structure the slab's atoms are marked (s) and the layer's (l), and z is from the slab's highest atom under the layer alone. Atoms count as bonded within 1.22 times the sum of their covalent radii plus 0.1 Å, and hollows of different stacking aren't told apart. Wavenumbers are with the slab held still, so by the reduced mass the stretch of a bond to one of its atoms is too low, by up to about half where that atom is much the lighter. The layer is held still too, so the stretch of a heavy atom's bond to one of its light atoms can be several times too low. The layer's copies are spectators, and whatever the equation names is added to them. Every structure has that same count, which stay whole on the slab but are arranged anew, and its energy is taken against the layer alone, as its own search arranged it, which needn't be the lowest way. What is added can squeeze the spectators into the rest of a small cell, which can cost more than on a wide face at this coverage. Only a metal atom that is added, bare or in a complex, may bond to spectators, and not if one of its ligands is their like. Any other bond to one counts as another species, and so as another step. Whether such a layer would form, or last at a process's temperature, isn't tested here. Each reactant and product is at its lowest found, in a cell of its own with the whole layer. But Al(CH3)3* was sought by landing the free molecule, so a lower form may lie behind a barrier. A path may pass through such a form, and the values still count from the given one.", "the_layer_alone_in_rev-vdW-DF2": {"copies_by_their_bonds": {"C to 1 Rh (×2); O to 1 Rh (×2)": 2, "C to 1 Rh (×3); O to 1 Rh (×2)": 1}}, "search": "The learned potential PET-MAD began 18 scans and 40 guesses with the bonds half made, tried tops in 64 further arrangements of the spectators, and refined the lowest. DFT tried 4 of its lowest paths, and a lower one may exist. Moves between sites, of the spectators too, are taken to be faster than the step.", "known_errors": ["Against 15 barriers of small molecules on Ru, Rh, Ir and NiAl, derived from measurements (three are those of functionals that match molecular beams, one of them RPBE), the mean absolute error was 0.41 eV (46% of the mean size) in rev-vdW-DF2, 0.50 (55%) in r²SCAN+rVV10, 0.35 (39%) in optB88-vdW and 0.16 (18%) in RPBE. On average rev-vdW-DF2 put the 7 from the gas 0.56 eV (77%) too low, the 5 splittings on the surface 0.29 eV (31%) too low and the 3 recombinations 0.28 eV (22%) too high. In rev-vdW-DF2, 29 differences between them of over 0.2 eV (0.87 on average) were 58% off, and 86% had the right sign. So rev-vdW-DF2 missed our pass mark (0.2 eV and 25%, with differences under 50% off and 85% right in sign). RPBE met it. Trends between faces are barely tested. No measured case had a halogen, a precursor or a large ligand, or was on Mo or a silicide.", "In all 26 whole reactions that were checked against tabulated enthalpies (of metal halides, carbonyls and RuO₄), all four methods put the way from the gaseous precursor to the film too far uphill, by a mean 1.6 to 1.9 eV a molecule (47% to 57% of the mean size). Their spread doesn't show this error, and how it's shared among the steps is unknown.", "That check is of clean faces. Among spectators only two values were checked, water's binding among O on Ru and CO's barrier to burning among O on Rh (with 0.44 of a layer, against the measured 0.5), and the mean absolute error was 0.18 eV (20% of the mean size) in rev-vdW-DF2, 0.33 (37%) in r²SCAN+rVV10, 0.18 (21%) in optB88-vdW and 0.27 (30%) in RPBE. These are too few for a pass.", "A lower arrangement may exist. A fragment that is no step's reactant has seldom had such a start.", "Of 161 random states and tops on covered faces, a search twice as long from another seed found one lower by over 0.1 eV for 29 (18%), by 1.12 eV at most, and only a higher one for 25. It found one for 1 of the 2 that had none.", "In 14 random cases with no spin in the narrower cells, VASP's r²SCAN+rVV10 gave the saddles' heights over their two ends within 0.008 eV of this program's on average (1.0% of their mean size), and 0.04 eV at worst."], "outcome": "On the lowest proposed path DFT couldn't converge this step's saddle, so the barrier is only an estimate, which may be too high or too low. The top is no stationary point: DFT relaxed it with its reacting coordinates held where PET-MAD's path was highest, and with springs on any other bond within the adsorbate that was about to part. ", "in_rev-vdW-DF2": {"apart": {"Al(CH3)3*": "Al to 3 Rh; C to 1 Rh (×2)", "CH3*": "C to 2 Rh; H to 1 Rh"}, "at_the_top": {"bonds_to_the_slab_Å": {"Al1–Rh(s)": [2.42, 2.46, 2.52], "C6–Rh(s)": [2.15], "C10–Rh(s)": [2.19, 2.19], "H12–Rh(s)": [1.98]}, "own_bonds_Å": {"Al1–C2": 1.96, "Al1–C6": 2.4, "C10–H12": 1.14}, "bader_charge_e": 0.86, "bader_charges_e": {"Al1": 2.02, "C2": -0.72, "C6": -0.35, "C10": -0.27}, "work_function_eV": {"the_layer_alone": 4.52, "with_it": 4.28}, "wavenumbers_cm-1": "47 62 67 89 103 141 158 162 188 221 271 284 368 422 541 608 632 638 662 705 717 1156 1163 1175 1252 1365 1370 1396 1397 1404 2525 2874 2925 2930 2952 3007 3016 3037 3037", "to_the_nearest_spectators_Å": ["H5–H(l) 2.42", "C10–O(l) 2.73", "H13–C(l) 2.80"]}}, "notes": ["On the clean face's lowest proposed path DFT found no saddle, as it only falls towards the products, so there is no top to compare."], "doubts": ["The barrier to getting through the layer from the gas has no estimate here, and may be what limits this step.", "Some of these results are doubtful; see the notes after them."], "notes_on_the_results": {"doubts": ["In rev-vdW-DF2 1 of 5 starts of Al(CH3)3* didn't stay as they were. The lowest of those became Al(CH3)2* + CH3*, 0.25 eV above the given state, which may be short-lived.", "On PET-MAD 17 of 56 starts of Al(CH3)3* broke up, so it may split where it reaches the slab, as most of those starts put it in a ready hole in the layer. Its state is only the lowest that stayed whole."]}, "run_times": ["a search for a fragment's layers with the learned potential PET-MAD (260 atoms): 11,988 s on 16 vCPUs (AMD EPYC).", "anneals by molecular dynamics, and relaxations with a learned potential, and not DFT (162 atoms): 139 s on one shared H100.", "relaxations with a learned potential, and not DFT (162 atoms): 3 s on one shared H100.", "rev-vdW-DF2 relaxation of a slab in our DFT code, 4 runs (162 atoms): 449 to 1,946 s each on 16 vCPUs (AMD EPYC).", "rev-vdW-DF2 single point on a slab in our DFT code, with a search for lower electronic states, 4 runs (162 to 175 atoms): 250 to 765 s each on 16 vCPUs (AMD EPYC, Intel Xeon).", "a search for a fragment's poses with the learned potential PET-MAD (133 atoms): 3,370 s on 16 vCPUs (Intel Xeon).", "a search for a step's saddles with the learned potential PET-MAD, 2 runs (133 to 175 atoms): 1,605 to 3,324 s each on 16 vCPUs (AMD EPYC).", "a search for a fragment's poses among spectators with the learned potential PET-MAD (175 atoms): 3,411 s on 16 vCPUs (Intel Xeon).", "rev-vdW-DF2 search for a saddle and its ends in our DFT code, with the learned potential PET-MAD choosing the steps (175 atoms): 14,577 s on 16 vCPUs (Intel Xeon).", "r²SCAN+rVV10 single point on a slab in our DFT code, with a search for lower electronic states, 2 runs (162 to 175 atoms): 286 to 431 s each on 16 vCPUs (AMD EPYC, Intel Xeon).", "optB88-vdW single point on a slab in our DFT code, with a search for lower electronic states, 2 runs (162 to 175 atoms): 106 to 244 s each on 16 vCPUs (AMD EPYC, Intel Xeon).", "RPBE single point on a slab in our DFT code, with a search for lower electronic states, 2 runs (162 to 175 atoms): 128 to 147 s each on 16 vCPUs (Intel Xeon).", "rev-vdW-DF2 force constants of an adsorbate by finite differences in our DFT code, 3 runs (175 atoms): 1,815 to 3,061 s each on 16 vCPUs (Intel Xeon)."]}